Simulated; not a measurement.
{"formula": "Co2Ta9S6", "space_group": "P-62m", "property": "plasma frequency and Fermi velocity", "method": {"name": "r²SCAN", "program": "The DFT code and BoltzTraP2 26.3.1", "known_error": "In our tests on 28 metals, its plasma frequencies missed the measured ones by 13% in the median and were mostly too high, most of all in the magnets Fe and FeSn, at 1.7 and 2.6 times the measured."}, "notes": ["BoltzTraP2 interpolated the bands from 357 irreducible k-points. The sums over the Fermi surface are at 300 K, without spin–orbit coupling. The plasma frequency is Drude's, unscreened. All electrons are taken to have one mean free path λ, which isn't calculated. Correlations that make electrons heavier are left out.", "These are the figures of the magnetic order that is given, and can change much with that order.", "The remaining notes are on the crystal's structure and ground state.", "r²SCAN can give a metal moments that are too large, or that the real one lacks, and can choose the wrong order."], "structure": {"cell": {"a": 10.294, "c": 6.602}, "sites": [["Co", "4h", "1/3", "2/3", 0.2244], ["Ta", "6i", 0.4566, 0, 0.2513], ["Ta", "6j", 0.1927, 0.7387, 0], ["Ta", "6k", 0.2102, 0.7398, 0.5], ["S", "3f", 0.2737, 0, 0], ["S", "3g", 0.2741, 0, 0.5], ["S", "6i", 0.703, 0, 0.2602]], "relaxed_in": "r²SCAN", "starting_structure": "a measured one from the Crystallography Open Database"}, "values": {"plasma_frequency_eV": 1.16, "rms_fermi_velocity_1e5_m_per_s": 1.58, "resistivity_times_mean_free_path_1e-16_ohm_m2": 63.3, "lowest_plasma_frequency_eV": 0.95, "highest_plasma_frequency_eV": 1.49, "resistivity_times_mean_free_path_along_best_axis_1e-16_ohm_m2": 38.3, "resistivity_times_mean_free_path_along_worst_axis_1e-16_ohm_m2": 93.9}, "ground_state": {"method": "r²SCAN", "program": "dft", "energy_above_hull_meV_per_atom": 0, "magnetic_order": "antiferromagnetic"}, "notes_on_the_results": {"notes": ["The plasma frequency is 0.95 eV in the ab plane and 1.49 along c, with a root mean square of 1.16. On their own k-mesh, these sums have 0.37 states per eV and atom at the Fermi level.", "The resistivity times λ is 93.9 × 10⁻¹⁶ Ω m² in the ab plane and 38.3 along c, with a harmonic mean of 63.3."]}, "run_times": {"this_property": ["r²SCAN single point with band energies, 8 runs (34 atoms, 200 k-points, spin-polarised): from 1.8 min (bands at 26 k-points) to 10 min (bands at 320 k-points) on 16 vCPUs (AMD EPYC), summing to 46 min.", "BoltzTraP2, band interpolation and Boltzmann transport, 4 runs (34 atoms, 22 bands): from 3 s (26 irreducible k-points) to 4 s (357 irreducible k-points) on 4 vCPUs (AMD EPYC), summing to 14 s.", "Together these used 12 vCPU-hours."]}}